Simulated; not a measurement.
{"formula": "C22H24N6O12Zn2", "space_group": "P-1", "property": "electric field gradients and quadrupole couplings", "method": {"name": "r²SCAN+rVV10", "program": "dft", "known_error": "In our tests on 74 crystals, 83 quadrupole couplings of various elements lay typically 10% from the measured ones, and within 25% four times in five, though small ones can be far off."}, "notes": ["The gradients are for atoms at rest. Vzz is the tensor's principal value of largest size. A coupling is the size of eQVzz/h, for the isotope's tabulated quadrupole moment Q (Stone, IAEA, INDC(NDS)-0833, 2021). A site's number counts its element's sites in the structure's order.", "Our tests had no ²H, and no ¹⁴N in a molecule. Where water or a CH₃, NH₃ or NH₄ group turns, a measured coupling is an average, and can be far smaller.", "The remaining notes are on the crystal's structure and ground state.", "The gap in r²SCAN+rVV10 is typically 20 to 30% too narrow, by our tests."], "caution": "Some of these results are doubtful; see the notes after them.", "values": {"sites": {"N1": {"Vzz_1e21_V_per_m2": 6.49, "asymmetry": 0.92, "Vzz_axis": "at 51° to its shortest bond (to C)", "isotope": "14N", "quadrupole_coupling_size_MHz": 3.21, "highest_NQR_line_MHz": 3.14}, "N2": {"Vzz_1e21_V_per_m2": -4.4, "asymmetry": 0.07, "Vzz_axis": "at 89° to its shortest bond (to C)", "isotope": "14N", "quadrupole_coupling_size_MHz": 2.18, "highest_NQR_line_MHz": 1.67}, "N3": {"Vzz_1e21_V_per_m2": -8.33, "asymmetry": 0.72, "Vzz_axis": "at 38° to its shortest bond (to C)", "isotope": "14N", "quadrupole_coupling_size_MHz": 4.12, "highest_NQR_line_MHz": 3.83}, "H1": {"Vzz_1e21_V_per_m2": 2.6, "asymmetry": 0.08, "isotope": "2H", "quadrupole_coupling_size_MHz": 0.179, "highest_NQR_line_MHz": 0.138}, "H2": {"Vzz_1e21_V_per_m2": 2.66, "asymmetry": 0.08, "isotope": "2H", "quadrupole_coupling_size_MHz": 0.184, "highest_NQR_line_MHz": 0.142}, "H3": {"Vzz_1e21_V_per_m2": 2.92, "asymmetry": 0.03, "isotope": "2H", "quadrupole_coupling_size_MHz": 0.202, "highest_NQR_line_MHz": 0.153}, "H4": {"Vzz_1e21_V_per_m2": 2.85, "asymmetry": 0.09, "isotope": "2H", "quadrupole_coupling_size_MHz": 0.197, "highest_NQR_line_MHz": 0.152}, "H5": {"Vzz_1e21_V_per_m2": 2.62, "asymmetry": 0.09, "isotope": "2H", "quadrupole_coupling_size_MHz": 0.181, "highest_NQR_line_MHz": 0.14}, "H6": {"Vzz_1e21_V_per_m2": 3.04, "asymmetry": 0.12, "isotope": "2H", "quadrupole_coupling_size_MHz": 0.21, "highest_NQR_line_MHz": 0.164}, "H7": {"Vzz_1e21_V_per_m2": 3.34, "asymmetry": 0.11, "isotope": "2H", "quadrupole_coupling_size_MHz": 0.231, "highest_NQR_line_MHz": 0.18}, "H8": {"Vzz_1e21_V_per_m2": 3.94, "asymmetry": 0.13, "isotope": "2H", "quadrupole_coupling_size_MHz": 0.272, "highest_NQR_line_MHz": 0.213}, "H9": {"Vzz_1e21_V_per_m2": 2.8, "asymmetry": 0.07, "isotope": "2H", "quadrupole_coupling_size_MHz": 0.193, "highest_NQR_line_MHz": 0.148}, "H10": {"Vzz_1e21_V_per_m2": 2.9, "asymmetry": 0.04, "isotope": "2H", "quadrupole_coupling_size_MHz": 0.2, "highest_NQR_line_MHz": 0.152}, "H11": {"Vzz_1e21_V_per_m2": 2.87, "asymmetry": 0.04, "isotope": "2H", "quadrupole_coupling_size_MHz": 0.198, "highest_NQR_line_MHz": 0.151}, "H12": {"Vzz_1e21_V_per_m2": 3.79, "asymmetry": 0.11, "isotope": "2H", "quadrupole_coupling_size_MHz": 0.262, "highest_NQR_line_MHz": 0.204}, "Zn": {"Vzz_1e21_V_per_m2": -4.8, "asymmetry": 0.11, "isotope": "67Zn", "quadrupole_coupling_size_MHz": 14.2, "highest_NQR_line_MHz": 4.24}, "C1": {"Vzz_1e21_V_per_m2": 3.88, "asymmetry": 0.45}, "C2": {"Vzz_1e21_V_per_m2": -2.91, "asymmetry": 0.31}, "C3": {"Vzz_1e21_V_per_m2": -2.5, "asymmetry": 0.11}, "C4": {"Vzz_1e21_V_per_m2": 3.77, "asymmetry": 0.42}, "C5": {"Vzz_1e21_V_per_m2": 3.76, "asymmetry": 0.38}, "C6": {"Vzz_1e21_V_per_m2": 3.47, "asymmetry": 0.1}, "C7": {"Vzz_1e21_V_per_m2": 2.36, "asymmetry": 0.52}, "C8": {"Vzz_1e21_V_per_m2": 3.16, "asymmetry": 0.03}, "C9": {"Vzz_1e21_V_per_m2": 2.51, "asymmetry": 0.4}, "C10": {"Vzz_1e21_V_per_m2": 3.6, "asymmetry": 0.06}, "C11": {"Vzz_1e21_V_per_m2": 3.42, "asymmetry": 0.08}, "O1": {"Vzz_1e21_V_per_m2": -13.3, "asymmetry": 0.35, "isotope": "17O", "quadrupole_coupling_size_MHz": 8.25, "highest_NQR_line_MHz": 2.42}, "O2": {"Vzz_1e21_V_per_m2": 10.1, "asymmetry": 0.73, "isotope": "17O", "quadrupole_coupling_size_MHz": 6.26, "highest_NQR_line_MHz": 1.73}, "O3": {"Vzz_1e21_V_per_m2": -14.5, "asymmetry": 0.46, "isotope": "17O", "quadrupole_coupling_size_MHz": 8.96, "highest_NQR_line_MHz": 2.59}, "O4": {"Vzz_1e21_V_per_m2": -11.0, "asymmetry": 0.89, "isotope": "17O", "quadrupole_coupling_size_MHz": 6.8, "highest_NQR_line_MHz": 1.83}, "O5": {"Vzz_1e21_V_per_m2": -11.6, "asymmetry": 0.8, "isotope": "17O", "quadrupole_coupling_size_MHz": 7.17, "highest_NQR_line_MHz": 1.96}, "O6": {"Vzz_1e21_V_per_m2": -14.2, "asymmetry": 0.83, "isotope": "17O", "quadrupole_coupling_size_MHz": 8.77, "highest_NQR_line_MHz": 2.38}}}, "structure": {"cell": {"a": 7.199, "b": 9.241, "c": 10.043, "alpha": 82, "beta": 70.67, "gamma": 73.05}, "sites": [["N", "2i", -0.0002, 0.2574, 0.346], ["N", "2i", 0.0134, 0.6567, 0.864], ["N", "2i", 0.1288, 0.1489, 0.2523], ["H", "2i", 0.0368, 0.6255, 0.0665], ["H", "2i", 0.1916, 0.5224, 0.6837], ["H", "2i", 0.1636, 0.9572, 0.9774], ["H", "2i", 0.2055, 0.1513, 0.0277], ["H", "2i", 0.2253, 0.4967, 0.9403], ["H", "2i", 0.2121, 0.9606, 0.3198], ["H", "2i", 0.2394, 0.9159, 0.4646], ["H", "2i", 0.2811, 0.2556, 0.7762], ["H", "2i", 0.3634, 0.723, 0.0679], ["H", "2i", 0.3835, 0.4672, 0.1038], ["H", "2i", 0.494, 0.8272, 0.5518], ["H", "2i", 0.4946, 0.7375, 0.2748], ["Zn", "2i", 0.0107, 0.7428, 0.4457], ["C", "2i", 0.0647, 0.5564, 0.9787], ["C", "2i", 0.0846, 0.6269, 0.7257], ["C", "2i", 0.1196, 0.204, 0.1269], ["C", "2i", 0.1883, 0.0501, 0.7079], ["C", "2i", 0.2729, 0.442, 0.3862], ["C", "2i", 0.2814, 0.8783, 0.9041], ["C", "2i", 0.3144, 0.9086, 0.759], ["C", "2i", 0.3909, 0.7451, 0.955], ["C", "2i", 0.4309, 0.3307, 0.2847], ["C", "2i", 0.4614, 0.8044, 0.6647], ["C", "2i", 0.4679, 0.3604, 0.1398], ["O", "2i", 0.0814, 0.1539, 0.79], ["O", "2i", 0.1938, 0.0604, 0.5781], ["O", "2i", 0.1945, 0.3952, 0.5103], ["O", "2i", 0.2283, 0.578, 0.3389], ["O", "2i", 0.2433, 0.8691, 0.3813], ["O", "2i", 0.3716, 0.3089, 0.7888]], "relaxed_in": "r²SCAN+rVV10", "starting_structure": "a measured one from the Crystallography Open Database"}, "ground_state": {"method": "r²SCAN+rVV10", "program": "dft", "energy_above_hull_meV_per_atom": 180, "magnetic_order": "none"}, "notes_on_the_results": {"notes": ["By Löwdin's projections, N1's p orbital along the axis of Vzz holds 1.04 electrons, and the two across it 1.42 each on average; N2's p orbital along the axis of Vzz holds 1.44 electrons, and the two across it 1.20 each on average; N3's p orbital along the axis of Vzz holds 1.51 electrons, and the two across it 1.13 each on average. These counts move charge from anions to cations, so they compare only between sites with like neighbours, and to about 0.03 electron. In our tests such counts followed large changes of a gradient, but not always those of about 10%.", "Where the asymmetry is near 1, Vzz's sign and axis say little."]}, "run_times": {"this_property": ["r²SCAN+rVV10 single point with electric field gradients (66 atoms, 80 k-points): 35 s on 16 vCPUs (AMD EPYC).", "r²SCAN+rVV10 single point (66 atoms, 80 k-points): 63 s on 16 vCPUs (AMD EPYC).", "Together these used 26 vCPU-minutes."]}}